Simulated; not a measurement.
{"formula": "Zn3Ga4Al", "space_group": "R-3m", "property": "relaxed structure and formation energy", "method": {"name": "r²SCAN", "program": "dft", "known_error": "On alloys and other crystals with few anions or none in our tests, it missed measured formation enthalpies by 0.05 eV per atom and volumes by 1.5% on average. Its competing phases and elements may have used any of our builds. Put on one zero, their energies agreed within 0.13 meV per atom in nine of ten, but about one magnetic run in fifty ended in another state."}, "notes": ["DFT took every step of the relaxation. No distortion of lower symmetry was looked for, except any that an order of spins or orbitals brings, so the crystal may be unstable against one.", "The hull is built from a list of measured and predicted phases of these elements, in the same method. Most of those were relaxed by a learned potential and then loosely by DFT, which in a few left the potential's cell as it was.", "The states at the Fermi level are averaged over about 0.1 eV.", "A label such as Zn1 counts that element's sites, in the structure's order.", "The formation energy is relative to hcp Zn, α-Ga and fcc Al.", "Our list of phases has no other structure of this formula, so none was compared."], "caution": "Some of these results are doubtful; see the notes after them.", "values": {"formation_energy_eV_per_atom": 0.18, "energy_above_hull_meV_per_atom": 180, "cohesive_energy_eV_per_atom": 2.24, "band_gap_eV": 0.0, "states_at_fermi_level_per_eV_per_atom": 0.33, "unenhanced_sommerfeld_coefficient_mJ_per_K2_per_mol_of_atoms": 0.78, "density_g_per_cm3": 5.99, "volume_Å3_per_atom": 17.4, "magnetic_order": "none", "dimensions_of_bonding": 3, "is_polar": false, "nearest_neighbours_Å": {"Zn–Ga": 2.62, "Ga–Al": 2.71}, "neighbours": {"Zn1": "6 Ga at 2.66 Å [octahedron, angles 77 to 103°]", "Zn2": "6 Ga (3 at 2.62 and 3 at 2.67 Å)", "Ga1": "3 Zn at 2.62 Å and 3 Al at 2.71 Å", "Ga2": "6 Zn (3 at 2.66 and 3 at 2.67 Å) [octahedron, angles 78 to 103°]", "Al": "6 Ga at 2.71 Å [octahedron, angles 80 to 100°]"}, "shortest_distances_of_other_pairs_Å": {"Ga–Ga": 3.28, "Zn–Al": 3.34, "Zn–Zn": 3.35}, "lowest_mixture_of_other_formulas": [{"formula": "Ga", "share_of_atoms": 0.5}, {"formula": "Zn", "share_of_atoms": 0.375}, {"formula": "Al", "share_of_atoms": 0.125}], "energy_above_that_mixture_meV_per_atom": 180}, "structure": {"cell": {"a": 4.155, "c": 27.934}, "sites": [["Zn", "3a", 0, 0, 0], ["Zn", "6c", 0, 0, 0.2499], ["Ga", "6c", 0, 0, 0.1215], ["Ga", "6c", 0, 0, 0.3746], ["Al", "3b", 0, 0, 0.5]], "relaxed_in": "r²SCAN", "before_relaxation": {"source": "a calculated one from the Alexandria database", "space_group": "R-3m", "cell": {"a": 4.285, "c": 27.307}, "sites": [["Zn", "3a", 0, 0, 0], ["Zn", "6c", 0, 0, 0.2488], ["Ga", "6c", 0, 0, 0.1225], ["Ga", "6c", 0, 0, 0.3744], ["Al", "3b", 0, 0, 0.5]]}}, "notes_on_the_results": {"notes": ["Started from a learned potential's guess instead, DFT relaxes the crystal into another form, which isn't clearly lower.", "No lower state came from starting with parallel spins."]}, "run_times": {"relaxation_and_ground_state": ["The learned potential PET-MAD, first guess at the structure, which DFT may not use (8 atoms): 14 s on 4 vCPUs (AMD EPYC).", "r²SCAN single point, 10 runs (8 atoms): from 5 s (338 k-points, light settings) to 11 s (338 k-points, spin-polarised, light settings) on 4 vCPUs, summing to 76 s.", "r²SCAN relaxation, 3 runs (8 atoms): from 4 s (338 k-points, 5 steps) to 10 s (722 k-points, 6 steps) on 16 vCPUs, summing to 19 s.", "r²SCAN relaxation (8 atoms, 100 k-points, 8 steps): 9 s on 4 vCPUs (AMD EPYC).", "r²SCAN single point with band energies (8 atoms, 392 k-points, bands at 208 k-points): 11 s on 16 vCPUs (AMD EPYC).", "Together these used 15 vCPU-minutes."]}}